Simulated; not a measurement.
{"formula": "Ba4Zn3Ga5", "space_group": "P-6m2", "property": "magnetic ground state among collinear orders", "method": {"name": "r²SCAN", "program": "dft", "known_error": "On metals with no moment on V to Ni or in an f shell in our tests, it told rightly whether a magnet has a net moment or is an antiferromagnet in 4 of 7, gave moments to 7 of 18 that have no magnetic order, and made weak magnets' moments several times too large. Its competing phases and elements may have used any of our builds. Put on one zero, their energies agreed within 0.13 meV per atom in nine of ten, but about one magnetic run in fifty ended in another state."}, "notes": ["The moments are spins alone, and a site's is that within a sphere whose radius is about 0.4 of its atom's shortest bond.", "A label such as Ga1 counts that element's sites, in the structure's order."], "caution": "Some of these results are doubtful; see the notes after them.", "structure": {"cell": {"a": 4.402, "c": 20.513}, "sites": [["Ba", "2g", 0, 0, 0.1253], ["Ba", "2g", 0, 0, 0.3747], ["Zn", "1c", "1/3", "2/3", 0], ["Zn", "2i", "2/3", "1/3", 0.2502], ["Ga", "1d", "1/3", "2/3", 0.5], ["Ga", "1e", "2/3", "1/3", 0], ["Ga", "1f", "2/3", "1/3", 0.5], ["Ga", "2h", "1/3", "2/3", 0.2501]], "relaxed_in": "r²SCAN", "starting_structure": "a calculated one, made by putting other elements into a structure from the Materials Project or the Crystallography Open Database and relaxing it with the learned potential PET-OMat"}, "values": {"magnetic_order": "ferrimagnetic", "kind_of_order_is_decided_in_this_method": false, "net_moment_μB_per_formula_unit": 0.12, "magnetisation_T": 0.004, "site_moments_μB": {"Ga1": 0.06, "Ga2": -0.04, "Ga3": -0.06, "Ga4": 0.05}, "spin_polarisation_at_fermi_level_percent": -8, "list_of_orders": [{"order": "weak moments", "energy_meV_per_magnetic_atom": 0}, {"order": "no moments", "energy_meV_per_magnetic_atom": 2.9}]}, "ground_state": {"method": "r²SCAN", "program": "dft", "energy_above_hull_meV_per_atom": 30}, "notes_on_the_results": {"notes": ["By their coarse meshes of k-points, the list's energies can be several meV off.", "The polarisation is averaged over about 0.1 eV, and is negative since it favours the minority spin.", "The magnetic order is undecided, since a rougher run with opposed spins, which are slight within the atomic spheres, ended near or below parallel spins and wasn't followed up. The values are for the lowest of the other states. Spins are opposed in all of the Ga1–Ga3 pairs at 2.54 Å. DFT often gives a metal weak moments that the real one lacks, so this one's may not be real.", "No state is clearly lower than this one, of those found from six collinear starts. The list's distances and energies, per Ga, are from rougher runs with fewer k-points, on the structure relaxed from parallel spins. With the two compared states relaxed and with the full k-points, the best other state whose large spins aren't parallel, which has no moments, lies 4.7 meV per Ga higher. One rougher run, whose opposed spins are slight within the atomic spheres, ended 2.3 meV per Ga above parallel spins, and isn't counted among the other states. So parallel spins may lead by less or not at all."]}}